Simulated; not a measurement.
{"formula": "LaMg2Ge2", "space_group": "P4/mmm", "property": "Bader charges", "method": {"name": "r²SCAN, with Bader's analysis of the density", "program": "our DFT code", "known_error": "In our tests on over 100 crystals, our DFT code's and VASP's mean charges of an element differed by 0.01 e in the median, and by about 0.3 e at most, in perchlorates, where our DFT code's match a calculation with all the electrons."}, "notes": ["A Bader charge is not an oxidation state: in a salt it's usually smaller, and in an alloy it also counts how the atoms share the space.", "Our own script averages the atoms' charges, and gives any maximum of the density on a bond between two like atoms of a non-metal or metalloid to those atoms.", "Electrons between the atoms, as in an electride, count as an atom's unless the density has a maximum there."], "values": {"mean_charges_e": {"La": 1.44, "Mg": 1.35, "Ge": -2.07}, "mean_basin_volumes_Å3": {"La": 24.4, "Mg": 8.8, "Ge": 35.1}}, "structure": {"cell": {"a": 4.35, "c": 5.933}, "sites": [["La", "1a", 0, 0, 0], ["Mg", "2e", 0, 0.5, 0.5], ["Ge", "2h", 0.5, 0.5, 0.2052]], "relaxed_in": "r²SCAN", "starting_structure": "a calculated one, made by putting other elements into a structure from the Materials Project or the Crystallography Open Database and relaxing it with the learned potential PET-OMat"}, "ground_state": {"method": "r²SCAN", "program": "our DFT code", "energy_above_hull_meV_per_atom": 16, "magnetic_order": "none"}, "run_times": {"this_property": ["Our DFT code, r²SCAN single point with Bader charges (5 atoms, 768 k-points): 13 s on 4 vCPUs (Intel Xeon)."]}}